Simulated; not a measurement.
{"formula": "Fe13Ga9", "space_group": "C2/m", "property": "relaxed structure and formation energy", "method": {"name": "r²SCAN", "program": "dft", "known_error": "On magnetic metals in our tests, it missed measured formation enthalpies by 0.08 eV per atom and volumes by 2% on average. Its competing phases and elements may have used any of our builds. Put on one zero, their energies agreed within 0.13 meV per atom in nine of ten, but about one magnetic run in fifty ended in another state."}, "notes": ["A learned potential took the relaxation's first steps, and DFT finished it. No distortion of lower symmetry was looked for, except any that an order of spins or orbitals brings, so the crystal may be unstable against one.", "The hull is built from a list of measured and predicted phases of these elements, in the same method. Most of those were relaxed by a learned potential and then loosely by DFT, which in a few left the potential's cell as it was.", "In our tests the cohesive energies of 22 transition metals missed by 0.4 eV per atom on average, and a compound carries its elements' errors in proportion.", "The states at the Fermi level are averaged over about 0.1 eV.", "A label such as Fe1 counts that element's sites, in the structure's order.", "The formation energy is relative to ferromagnetic bcc Fe and α-Ga.", "Our list of phases has no other structure of this formula, so none was compared.", "r²SCAN puts the magnetic metals Cr, Fe and Co too low in energy beside many of their compounds, so one that has been made can seem unstable, most of all where that element is among its competing phases. In our tests, the formation energies of CoSb, Co₂P, Zr₂Co, HfCo₂, FeGe, FeSi and Cr₃Si lay about 0.1 to 0.2 eV per atom above measured ones, but those of Pt's alloys with Cr or Fe (CrPt₃, FePt, FePt₃ and Fe₃Pt) lay about as far below.", "r²SCAN can give a metal moments that are too large, or that the real one lacks, and can choose the wrong order."], "structure": {"cell": {"a": 9.971, "b": 8.131, "c": 8.605, "beta": 124.73}, "sites": [["Fe", "2a", 0, 0, 0], ["Fe", "4f", 0.25, 0.25, 0.5], ["Fe", "4h", 0, 0.2691, 0.5], ["Fe", "4i", 0.2584, 0, 0.0107], ["Fe", "4i", 0.4722, 0, 0.6741], ["Fe", "8j", 0.2086, 0.253, 0.1547], ["Ga", "2b", 0, 0.5, 0], ["Ga", "4i", 0.1699, 0, 0.6158], ["Ga", "4i", 0.271, 0, 0.3331], ["Ga", "8j", 0.0253, 0.2042, 0.8011]], "relaxed_in": "r²SCAN", "before_relaxation": {"source": "a guess, made by putting other elements into another crystal's structure, and relaxing or resizing it with learned potentials", "space_group": "C2/m", "cell": {"a": 10.014, "b": 8.025, "c": 8.62, "beta": 124.79}, "sites": [["Fe", "2a", 0, 0, 0], ["Fe", "4f", 0.25, 0.25, 0.5], ["Fe", "4h", 0, 0.2821, 0.5], ["Fe", "4i", 0.2647, 0, 0.0194], ["Fe", "4i", 0.4492, 0, 0.6791], ["Fe", "8j", 0.193, 0.2626, 0.1548], ["Ga", "2b", 0, 0.5, 0], ["Ga", "4i", 0.1594, 0, 0.6078], ["Ga", "4i", 0.2747, 0, 0.329], ["Ga", "8j", 0.0362, 0.2016, 0.8017]]}}, "values": {"formation_energy_eV_per_atom": -0.095, "energy_above_hull_meV_per_atom": 25, "cohesive_energy_eV_per_atom": 4.01, "band_gap_eV": 0.0, "states_at_fermi_level_per_eV_per_atom": 0.42, "unenhanced_sommerfeld_coefficient_mJ_per_K2_per_mol_of_atoms": 0.98, "density_g_per_cm3": 7.84, "volume_Å3_per_atom": 13.03, "magnetic_order": "ferromagnetic", "kind_of_order_is_decided_in_this_method": true, "net_moment_μB_per_formula_unit": 32.62, "dimensions_of_bonding": 3, "is_polar": false, "nearest_neighbours_Å": {"Fe–Ga": 2.43, "Fe–Fe": 2.5}, "neighbours": {"Fe1": "6 Ga (4 at 2.50 and 2 at 2.59 Å) and 6 Fe (2 at 2.53 and 4 at 2.68 Å)", "Fe2": "6 Fe (2 at 2.50, 2 at 2.74 and 2 at 2.76 Å) and 6 Ga (2 at 2.51, 2 at 2.57 and 2 at 2.58 Å)", "Fe3": "6 Fe (2 at 2.50, 2 at 2.51 and 2 at 2.73 Å) and 6 Ga (2 at 2.51, 2 at 2.59 and 2 at 2.66 Å)", "Fe4": "7 Ga at 2.46 to 3.01 Å and 6 Fe (1 at 2.50, 1 at 2.53 and 4 at 2.59 Å)", "Fe5": "6 Ga at 2.43 to 2.76 Å and 5 Fe (1 at 2.50, 2 at 2.51 and 2 at 2.74 Å)", "Fe6": "6 Ga at 2.43 to 2.64 Å and 5 Fe at 2.59 to 2.76 Å", "Ga1": "8 Fe (2 at 2.46, 4 at 2.64 and 2 at 2.66 Å) and 6 Ga (4 at 3.04 and 2 at 3.06 Å)", "Ga2": "8 Fe at 2.58 to 2.99 Å and 5 Ga at 2.78 to 3.16 Å", "Ga3": "10 Fe at 2.43 to 2.70 Å and 3 Ga (2 at 2.99 and 1 at 3.12 Å)", "Ga4": "9 Fe (8 at 2.48 to 2.60 and 1 at 3.01 Å) and 3 Ga (1 at 2.99, 1 at 3.04 and 1 at 3.16 Å)"}, "lowest_mixture_of_other_formulas": [{"formula": "Fe3Ga", "space_group": "Pm-3m", "share_of_atoms": 0.505, "formation_energy_eV_per_atom": -0.126, "structure_is_from": "the Materials Project"}, {"formula": "Fe3Ga4", "space_group": "C2/m", "share_of_atoms": 0.495, "formation_energy_eV_per_atom": -0.113, "structure_is_from": "the Materials Project"}], "energy_above_that_mixture_meV_per_atom": 25}, "run_times": {"relaxation_and_ground_state": ["The learned potential PET-OMat, first guess at the structure, which DFT may not use (22 atoms): 15 s on 4 vCPUs (AMD EPYC).", "r²SCAN single point, 2 runs (22 atoms, 36 k-points, spin-polarised): 31 to 41 s each on 4 vCPUs (AMD EPYC).", "r²SCAN single point, 36 runs: from 12 s (22 atoms, 160 k-points, light settings) to 1.8 min (44 atoms, 90 k-points, spin-polarised, light settings) on 16 vCPUs (AMD EPYC), summing to 21 min.", "r²SCAN relaxation, 4 runs (22 atoms, 144 k-points, spin-polarised): from 76 s (8 steps) to 1.8 min (11 steps) on 16 vCPUs (AMD EPYC), summing to 5.8 min.", "r²SCAN single point with band energies (22 atoms, 288 k-points, bands at 221 k-points, spin-polarised): 1.7 min on 16 vCPUs (AMD EPYC).", "Together these used 7.6 vCPU-hours."]}}